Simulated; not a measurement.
{"formula": "BaLa2In2O7", "space_group": "P4_2/mnm", "property": "vacancy", "of": {"defect": "O vacancy", "site": ["O", "4g", 0.2969, 0.7031, 0], "charge": 0}, "method": {"name": "r²SCAN supercell, relaxed in a fixed cell", "program": "dft", "known_error": "In 25 pure metals the vacancy's energy was 0.3 eV from the measured one on average and up to 1.1 eV off, and O's in twelve oxides 0.8 eV and up to 1.9; no alloy or metallic compound was checked, and of magnetic compounds only two oxides, whose O vacancies were 0.3 and 0.9 eV too high."}, "notes": ["It is in a supercell of 192 atoms that repeats every 11.9 Å.", "In the compound the chemical potential of O is at most its element's, and wherever it is lower, the vacancy costs less by as much.", "Only the neutral defect was calculated, though in a crystal with a gap a charged one may cost less.", "An element's sites are numbered in the order in which the structure lists them.", "The remaining notes are on the crystal's structure and ground state.", "The gap in r²SCAN is typically 20 to 30% too narrow, by our tests."], "values": {"formation_energy_with_its_atom_put_in_its_element_eV": 4.2, "the_same_with_no_atom_moved_eV": 4.95, "element_as": "O₂ molecules", "change_of_net_moment_muB": 0.0}, "structure": {"cell": {"a": 5.942, "c": 20.798}, "sites": [["Ba", "4f", 0.2421, 0.2421, 0], ["La", "8j", 0.2257, 0.2257, 0.1846], ["In", "8j", 0.2424, 0.2424, 0.3989], ["O", "4e", 0, 0, 0.0914], ["O", "4e", 0, 0, 0.3679], ["O", "4g", 0.2969, 0.7031, 0], ["O", "8h", 0, 0.5, 0.1131], ["O", "8j", 0.3136, 0.3136, 0.29]], "relaxed_in": "r²SCAN", "starting_structure": "a measured one from the Crystallography Open Database"}, "ground_state": {"method": "r²SCAN", "program": "dft", "energy_above_hull_meV_per_atom": 0, "magnetic_order": "none"}, "notes_on_the_results": {"notes": ["Of the sites that DFT relaxed, the cheapest is O3.", "Relaxing moves the nearest atoms: 2 In by 0.53 Å inwards. The only distance that shortens by 0.4 Å or more, to under 3.6 Å, is In–In, from 4.20 to 3.16 Å.", "The crystal's gap in r²SCAN is 3.27 eV, and the vacancy leaves 2.0 electrons in it, about 0.5 eV above the valence band.", "A learned potential (PET-OMat) gave DFT its first guesses. It also pushed the atoms around this vacancy to look for other minima, and the lowest that it reached in that way led DFT to the same energy as another starting structure. From the undistorted crystal, DFT reached the same energy. Also relaxed: O4, 0.48 eV higher (its largest move is In's 0.28 Å and its highest filled level lies about 1.3 eV above the valence band); O2, 0.48 eV higher (its largest move is In's 0.30 Å, its shortest new contact is In–In at 3.48 Å and its highest filled level lies about 1.2 eV above the valence band); O1, 0.84 eV higher (its largest move is In's 0.21 Å and its highest filled level lies about 1.7 eV above the valence band); O5, 1.73 eV higher."]}, "run_times": {"this_property": ["Choice of a supercell: 2 s on 16 vCPUs (AMD EPYC).", "The learned potential PET-OMat, relaxations of a supercell with a vacancy (191 atoms, 5 defect positions): 4.4 min on 16 vCPUs (AMD EPYC).", "r²SCAN relaxation in a fixed cell, 10 runs (4 k-points): from 94 s (191 atoms, 8 steps) to 5.4 min (191 atoms, 9 steps) on 16 vCPUs (Intel Xeon), summing to 29 min.", "r²SCAN single point, 25 runs: from 11 s (48 atoms, 32 k-points) to 4.4 min (191 atoms, 4 k-points, spin-polarised) on 16 vCPUs (Intel Xeon), summing to 51 min.", "r²SCAN single point (48 atoms, 16 k-points): 25 s on 4 vCPUs (Intel Xeon 6975P-C).", "Together these used 23 vCPU-hours.", "Its runs, timed or not, include those on the perfect crystal, but not any shared ones behind its element's energy."]}}